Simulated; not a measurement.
{"formula": "Pd12InSb3", "space_group": "P4/mmm", "property": "Bader charges", "method": {"name": "r²SCAN, with Bader's analysis of the density", "program": "our DFT code", "known_error": "In our tests on over 100 crystals, our DFT code's and VASP's mean charges of an element differed by 0.01 e in the median, and by about 0.3 e at most, in perchlorates, where our DFT code's match a calculation with all the electrons."}, "notes": ["Sites are numbered by element in the order of the structure's list, and are given only where an element's atoms differ by 0.05 e or more.", "A Bader charge is not an oxidation state: in a salt it's usually smaller, and in an alloy it also counts how the atoms share the space.", "Our own script averages the atoms' charges, and gives any maximum of the density on a bond between two like atoms of a non-metal or metalloid to those atoms.", "Electrons between the atoms, as in an electride, count as an atom's unless the density has a maximum there.", "The values leave out spin–orbit coupling."], "structure": {"cell": {"a": 4.02, "c": 16.013}, "sites": [["Pd", "1a", 0, 0, 0], ["Pd", "1b", 0, 0, 0.5], ["Pd", "2g", 0, 0, 0.2525], ["Pd", "4i", 0, 0.5, 0.1258], ["Pd", "4i", 0, 0.5, 0.3753], ["In", "1c", 0.5, 0.5, 0], ["Sb", "1d", 0.5, 0.5, 0.5], ["Sb", "2h", 0.5, 0.5, 0.2455]], "relaxed_in": "r²SCAN", "starting_structure": "a calculated one from the Alexandria database"}, "values": {"mean_charges_e": {"Pd": -0.23, "In": 0.81, "Sb": 0.64}, "charges_of_unlike_sites_e": {"Pd1": -0.29, "Pd2": -0.2, "Pd3": -0.21, "Pd4": -0.26, "Pd5": -0.2}, "mean_basin_volumes_Å3": {"Pd": 16.0, "In": 14.9, "Sb": 17.1}}, "ground_state": {"method": "r²SCAN", "program": "our DFT code", "energy_above_hull_meV_per_atom": 35, "magnetic_order": "none"}, "run_times": {"this_property": ["Our DFT code, r²SCAN single point with Bader charges (16 atoms, 864 k-points): 31 s on 16 vCPUs (Intel Xeon)."]}}